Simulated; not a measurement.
{"formula": "K3Bi2PuTe6", "space_group": "C2/m", "property": "relaxed structure and formation energy", "method": {"name": "r²SCAN+rVV10", "program": "dft", "known_error": "On compounds of Pa to Cm in our tests, with or without rVV10, it missed over 50 measured formation enthalpies by 0.07 to 0.08 eV per atom and 147 volumes by 2.2% on average."}, "notes": ["A learned potential took the relaxation's first steps, and DFT finished it. No distortion of lower symmetry was looked for, except any that an order of spins or orbitals brings, so the crystal may be unstable against one.", "The values with spin–orbit coupling rest on a further run, with no atom moved and the spins started along c. All the others leave it out. With Pa to Cm we haven't tested the coupling's effect on the formation energy against measurement, and it can differ much between functionals and between programs.", "The hull is built from a list of measured and predicted phases of these elements, in the same method. Most of those were relaxed by a learned potential and then loosely by DFT, which in a few left the potential's cell as it was.", "In our tests the cohesive energies of Th to Cm missed by up to 1 eV per atom.", "Without spin–orbit coupling, which lowers free atoms of Tl, Pb, Bi and Po, the cohesive energy is too high.", "The density takes Pu's mass number as 244.", "A label such as K1 counts that element's sites, in the structure's order.", "The formation energy is relative to bcc K, rhombohedral Bi, distorted δ-Pu (not its usual form, antiferromagnetic in r²SCAN+rVV10, unlike the real metal) and trigonal Te.", "Our list of phases has no other structure of this formula, so none was compared.", "A partly filled 5f shell has several states in r²SCAN, and a calculation can end in one that is up to 0.1 eV per atom above the lowest, with another gap and another ranking of the magnetic orders.", "The moments on plutonium are the spins alone, without the orbital moment, which opposes the spin and is usually as large or larger. The real moments on plutonium, and their order, may be quite different, or they may vanish. With five 5f electrons plutonium's real moment is about 1 μB at most, and with six it is zero, so a larger spin here doesn't mean a larger real moment.", "Plutonium has no stable isotope, so this crystal is radioactive.", "Its gap is called direct or indirect in the zone of the magnetic cell, which is twice as large as the crystal's primitive cell and folds its bands.", "Its band edges weren't searched for again with spin–orbit coupling, so its gap with that may be too wide. Its two gaps alone don't show whether spin–orbit coupling has inverted the bands.", "With moments on an open 5f shell, the gap in r²SCAN+rVV10 was typically one to two thirds of HSE06's in our tests, both without spin–orbit coupling, which may narrow them.", "With spin–orbit coupling a gap in r²SCAN+rVV10 is usually too narrow, unless the bands are inverted, so it needn't be nearer the real one than the gap without.", "r²SCAN+rVV10 can choose the wrong magnetic order, or give one to a crystal that really has none."], "structure": {"cell": {"a": 7.889, "b": 13.661, "c": 8.547, "beta": 108.01}, "sites": [["K", "2a", 0, 0, 0], ["K", "4g", 0, 0.3323, 0], ["Bi", "4h", 0, 0.1667, 0.5], ["Pu", "2d", 0, 0.5, 0.5], ["Te", "4i", 0.2372, 0, 0.7167], ["Te", "8j", 0.2387, 0.3329, 0.7142]], "relaxed_in": "r²SCAN+rVV10", "before_relaxation": {"source": "a calculated one from the Alexandria database", "space_group": "C2/m", "cell": {"a": 7.966, "b": 13.809, "c": 8.68, "beta": 107.83}, "sites": [["K", "2a", 0, 0, 0], ["K", "4g", 0, 0.3313, 0], ["Bi", "4h", 0, 0.1663, 0.5], ["Pu", "2d", 0, 0.5, 0.5], ["Te", "4i", 0.2381, 0, 0.7119], ["Te", "8j", 0.2363, 0.3336, 0.7107]]}}, "values": {"formation_energy_eV_per_atom": -0.969, "energy_above_hull_meV_per_atom": 3, "cohesive_energy_eV_per_atom": 3.19, "band_gap_eV": 1.01, "gap_is_direct": true, "least_direct_gap_eV": 1.01, "density_g_per_cm3": 5.86, "volume_Å3_per_atom": 36.5, "magnetic_order": "antiferromagnetic", "kind_of_order_is_decided_in_this_method": true, "net_moment_μB_per_formula_unit": 0.0, "formation_energy_with_spin_orbit_eV_per_atom": -0.914, "band_gap_with_spin_orbit_eV": 0.65, "dimensions_of_bonding": 3, "is_polar": false, "nearest_neighbours_Å": {"Bi–Te": 3.15, "Pu–Te": 3.16, "K–Te": 3.49}, "neighbours": {"K1": "6 Te (2 at 3.49 and 4 at 3.51 Å) [KTe₆ octahedron, angles 81 to 99°]", "K2": "6 Te (2 at 3.49 and 4 at 3.51 Å) [KTe₆ octahedron, angles 81 to 99°]", "Bi": "6 Te (4 at 3.15 and 2 at 3.16 Å) [BiTe₆ octahedron]", "Pu": "6 Te (4 at 3.16 and 2 at 3.18 Å) [PuTe₆ octahedron]", "Te1": "2 Bi at 3.16 Å, 1 Pu at 3.18 Å and 3 K (1 at 3.49 and 2 at 3.51 Å)", "Te2": "2 Bi at 3.15 Å, 1 Pu at 3.16 Å and 3 K (1 at 3.49 and 2 at 3.51 Å)"}, "lowest_mixture_of_other_formulas": [{"formula": "KBiTe2", "space_group": "R-3m", "share_of_atoms": 0.667, "formation_energy_eV_per_atom": -0.729, "structure_is_by_analogy": true}, {"formula": "KPuTe2", "space_group": "R-3m", "share_of_atoms": 0.333, "formation_energy_eV_per_atom": -1.457, "structure_is_from": "Alexandria"}], "energy_above_that_mixture_meV_per_atom": 3}, "notes_on_the_results": {"notes": ["Through its 6 Te, Bi shares edges with 3 Bi and 3 Pu. Through its 6 Te, Pu shares edges with 6 Bi. That count leaves out K."]}, "run_times": {"relaxation_and_ground_state": ["The learned potential PET-OMat, first guess at the structure, which DFT may not use (12 atoms): 10 s on 4 vCPUs (Intel Xeon).", "r²SCAN+rVV10 single point, 6 runs (12 atoms, spin-polarised): from 2.0 min (24 k-points, light settings) to 9.7 min (3×3×3 k-mesh) on 4 vCPUs (Intel Xeon), summing to 22 min.", "r²SCAN+rVV10 single point, 6 runs (24 atoms, spin-polarised): from 95 s (9 k-points, light settings) to 8.7 min (48 k-points) on 16 vCPUs (Intel Xeon), summing to 20 min.", "r²SCAN+rVV10 relaxation, 5 runs (spin-polarised): from 2.9 min (12 atoms, 96 k-points, 2 steps) to 6.7 min (24 atoms, 48 k-points, 2 steps) on 16 vCPUs (Intel Xeon), summing to 24 min.", "r²SCAN+rVV10 relaxation, 2 runs (24 atoms, spin-polarised): 9.3 min (48 k-points, 2 steps) and 11 min (30 k-points, 4 steps) on 32 vCPUs (Intel Xeon).", "r²SCAN+rVV10 single point with band energies, 3 runs (24 atoms, spin-polarised): from 2.7 min (9 k-points, bands at 10 k-points) to 13 min (48 k-points, bands at 61 k-points) on 16 vCPUs (Intel Xeon), summing to 23 min.", "r²SCAN+rVV10+SOC single point with band energies (24 atoms, 9 k-points, bands at 10 k-points): 13 min on 16 vCPUs (Intel Xeon).", "Together these used 34 vCPU-hours."]}}